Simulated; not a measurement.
{"formula": "CaZnSnF6", "space_group": "P312", "property": "large polarons", "method": {"name": "r²SCAN, by Fröhlich's model and Feynman's solution of it, from the band masses, the Born charges and the vibrations at Γ", "program": "dft", "known_error": "In our tests on six simple semiconductors and halides, the electrons' coupling lay within 20% of the value that follows from measurements in five (listed by Devreese, arXiv:cond-mat/0004497) and was half of it in CuCl (whose measured phonon we took from memory), and holes, edges of d or f bands and compounds of Pb, Bi or Po weren't tested."}, "notes": ["Spin–orbit coupling is left out. Where an edge is made of the levels of Sn, other than s levels, it can change that carrier's mass severalfold, and the other values change with the mass.", "Masses are in electron masses, at the polar phonons' energy from each band edge, and α is the Fröhlich coupling. The model leaves out short-range forces, which can trap a carrier whatever its α.", "Here k is in the reciprocal vectors of the cell that is given.", "The remaining notes are on the crystal's structure and ground state.", "The gap of a halide in r²SCAN is typically 25 to 35% too narrow, by our tests."], "caution": "Some of these results are doubtful; see the notes after them.", "structure": {"cell": {"a": 5.631, "c": 5.004}, "sites": [["Ca", "1a", 0, 0, 0], ["Zn", "1c", "1/3", "2/3", 0], ["Sn", "1f", "2/3", "1/3", 0.5], ["F", "6l", 0.0322, 0.3606, 0.2238]], "relaxed_in": "r²SCAN", "starting_structure": "a calculated one from the Alexandria database"}, "values": {"electron_frohlich_coupling": null, "electron_polaron_binding_meV": null, "electron_polaron_mass_m_e": null, "hole_frohlich_coupling": null, "hole_polaron_binding_meV": null, "hole_polaron_mass_m_e": null, "mean_longitudinal_polar_phonon_meV": null}, "ground_state": {"method": "r²SCAN", "program": "dft", "energy_above_hull_meV_per_atom": 111, "magnetic_order": "none"}, "notes_on_the_results": {"notes": ["A vibration at Γ is imaginary, at 49i cm⁻¹, so the crystal would distort. That vibration's kinetic energy is 78% F and 12% Ca.", "ε∞ is 2.68. What follows is for the undistorted crystal, and leaves out any vibration that stays imaginary with the long wave's own field. By the others, 1/ε∞ − 1/ε₀, as a mean over directions, is 0.348. The longitudinal polar modes that screen most lie between 19 and 57 meV. One mean stands for them only roughly. Of all this, only ε∞ counts as a value.", "Electrons, at A: the conductivity mass is 0.69, and α uses ⟨√m⟩² = 0.69. Summed over the polar modes, α is 5.44, and with a mean phonon of 41 meV the length √(ħ/2mω) is 11.6 Å. The polaron is bound by 242 meV, and its mass is 3.5. None of these numbers for the electrons counts as a value, since the crystal would distort.", "Holes, at a point near k = (0.67, −0.33, 0.25): the conductivity mass is 1.3, and α uses ⟨√m⟩² = 1.3. Summed over the polar modes, α is 7.41, and with a mean phonon of 41 meV the length √(ħ/2mω) is 8.5 Å. The polaron is bound by 358 meV, and its mass is 26. The polaron's binding and mass are unsure, since so strongly coupled a carrier may well trap itself and hop, which a large polaron's model doesn't describe. None of these numbers for the holes counts as a value, since the crystal would distort."]}, "run_times": {"this_property": ["r²SCAN DFPT Γ-point phonons, permittivity and Born charges with their ground state (9 atoms, 80 k-points, further k-points of its own for the field's response): 24 s on 16 vCPUs (Intel Xeon).", "r²SCAN single point with band energies, 2 runs (9 atoms, 80 k-points): 8 s (bands at 56 k-points) and 8 s (bands at 71 k-points) on 4 vCPUs (AMD EPYC).", "Together these used 7.5 vCPU-minutes."]}}